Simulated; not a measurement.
{"material": "amorphous In₄₁Zn₄₀Hf₁₉ oxide", "nominal_atomic_percent": {"Hf": 7.93, "In": 17.12, "O": 58.25, "Zn": 16.7}, "how_its_cells_were_made": "The learned potential PET-MAD-S 1.6 cooled 6 melts of about 101 atoms (starting temperature 3000 to 4400 K) at 67 to 240 K/ps, with its pressure corrected to DFT's, to 45% of their starting temperature, and then to 300 K in a few ps. VASP, in r²SCAN+rVV10 without spin, then relaxed each glass's atoms and volume at 0 K. Springs kept the hot anions from pairing. So fast a quench leaves more disorder than a real glass has, and the composition may really crystallise or unmix.", "cell": "Number 1 of 6. One cell's values scatter about the glass's.", "atoms_in_the_cell": {"Hf": 8, "In": 18, "O": 60, "Zn": 17}, "structure": {"method": "A learned potential's quench, last relaxed in r²SCAN+rVV10 by our DFT code.", "cubic_cell_side_angstrom": 10.912, "positions_angstrom": {"Hf": [[3.94, 5.92, 0.49], [3.81, 2.78, 2.7], [2.81, 0.38, 5.51], [0.35, 3.05, 4.07], [9.09, 2.6, 6.67], [7.5, 5.39, 6.97], [1.72, 8.65, 0.57], [10.84, 10.47, 3.1]], "In": [[4.75, 10.23, 2.95], [5.03, 7.87, 5.39], [6.4, 10.87, 6.32], [3.7, 8.8, 8.23], [9.41, 3.87, 9.9], [9.21, 6.89, 10.31], [8.37, 7.83, 4.93], [0.16, 6.0, 6.26], [9.51, 1.91, 1.34], [7.01, 2.61, 3.92], [7.16, 7.26, 2.08], [5.37, 9.39, 10.87], [0.15, 0.91, 9.55], [3.61, 5.55, 7.95], [0.16, 6.74, 2.5], [1.46, 3.11, 7.49], [10.01, 10.31, 6.15], [1.98, 8.36, 5.31]], "O": [[10.27, 5.64, 9.05], [0.76, 8.85, 2.38], [3.77, 9.44, 4.65], [6.99, 9.87, 9.59], [8.03, 3.87, 8.29], [2.58, 4.95, 10.19], [10.86, 4.66, 2.86], [7.68, 3.72, 5.69], [2.54, 6.97, 1.43], [8.07, 9.36, 6.43], [9.86, 1.36, 5.33], [3.98, 10.4, 9.6], [9.04, 6.9, 3.15], [9.1, 10.84, 1.99], [9.13, 0.67, 10.31], [10.51, 10.41, 8.12], [0.37, 1.49, 2.75], [8.9, 2.92, 3.11], [10.43, 2.57, 8.23], [3.53, 9.63, 1.25], [3.62, 0.97, 3.68], [2.25, 3.67, 3.73], [5.81, 2.58, 2.13], [1.08, 10.32, 4.78], [1.04, 10.53, 0.11], [4.51, 1.02, 6.62], [6.57, 0.56, 4.32], [9.08, 6.34, 6.21], [8.64, 5.24, 0.54], [0.15, 7.21, 0.39], [6.64, 6.54, 5.46], [3.37, 7.3, 6.67], [3.15, 2.09, 0.94], [10.64, 3.92, 5.84], [8.23, 8.23, 0.59], [4.25, 6.6, 3.98], [0.02, 2.79, 0.02], [7.65, 6.88, 8.65], [4.3, 7.05, 9.37], [2.41, 9.95, 7.03], [5.6, 4.81, 10.52], [5.63, 5.07, 7.63], [1.74, 2.01, 5.73], [0.23, 8.15, 6.49], [9.42, 9.57, 4.22], [1.24, 6.62, 4.38], [2.08, 1.78, 9.16], [5.09, 3.45, 4.47], [3.98, 4.69, 1.99], [7.77, 1.17, 7.3], [5.55, 7.39, 0.69], [6.92, 5.23, 2.67], [6.17, 10.69, 1.42], [5.53, 9.09, 7.1], [7.85, 2.72, 0.23], [6.56, 8.71, 3.57], [1.83, 8.09, 9.45], [5.73, 1.8, 9.52], [1.57, 5.24, 7.58], [3.6, 3.39, 7.72]], "Zn": [[1.97, 3.16, 10.72], [2.74, 5.58, 3.5], [0.83, 9.0, 8.13], [1.12, 6.13, 9.62], [7.71, 10.34, 3.22], [7.31, 8.71, 8.09], [8.92, 4.87, 2.61], [6.17, 1.57, 0.53], [4.0, 1.33, 8.63], [2.87, 0.37, 0.17], [6.05, 3.62, 8.99], [7.52, 0.89, 9.19], [6.81, 4.2, 1.0], [6.15, 6.51, 9.72], [8.5, 10.01, 0.21], [5.62, 5.31, 4.09], [4.5, 3.0, 6.15]]}}, "density": {"method": "The volume that VASP's r²SCAN+rVV10 gave after the learned potential's quench.", "known_error": "It was 4% from the measured density (root mean square) in 45 oxide glasses and dense films.", "g_per_cm3": 7.11}, "thermal_conductivity": {"method": "Calculated by the harmonic theory of Allen and Feldman, in r²SCAN+rVV10 without spin, by our plane-wave PAW DFT code. That relaxed the cell's atoms again at its volume, to 0.003 eV/Å, and found its force constants by perturbation theory, at 500 eV and Γ. They were interpolated to 4×4×4 wavevectors, with the long-ranged forces of the Born charges. A mode's diffusivity sums its couplings to the others by the heat flux, and we gave that sum's delta function a Gaussian's standard deviation of 0.94 meV, which is four spacings of the lower half of the modes. The modes have Bose–Einstein statistics, and the structure is frozen at every temperature. Anharmonicity, the long free paths of sound waves, any electrons' heat and a film's interfaces are left out.", "known_error": "It usually reads low, and it failed its check on films. For about 55 bulk oxide glasses at room temperature, it gave a median 0.8 of the measured value, and 0.65 to 1.1 for eight in ten. About a quarter of those were measured as diffusivities, which we multiplied by our own heat capacities. For 19 oxide and nitride films the median was 0.8 too, but that range was 0.5 to 1.6, and it predicted the changes between one laboratory's films no better than assuming none. In–Zn and In–Ga–Zn oxides read 0.45 to 0.75, and no oxide of Hf or Zr could be checked. Other temperatures are nearly unchecked, and the cold values can be much lower still, as Si₃N₄'s was at 100 K.", "at_300_k_w_per_m_k": 0.82, "along_x_y_and_z_at_300_k_w_per_m_k": [0.809, 0.897, 0.756], "by_temperature_w_per_m_k": {"100 K": 0.459, "150 K": 0.604, "200 K": 0.704, "250 K": 0.773, "300 K": 0.82, "400 K": 0.877, "500 K": 0.908, "600 K": 0.926}}, "dielectric_response": {"method": "Perturbation theory in r²SCAN+rVV10 by our DFT code, on a shifted 2×2×2 mesh, with the ions' part from the harmonic modes at Γ. One soft mode can dominate that part in a cell.", "known_error": "These weren't themselves checked against measurements. In 356 oxide cells both constants were a median 2% above those of a method in VASP, whose static constant erred by about 25% against measured oxides. That one was 1.6 to 1.8 times too high for five of nine films with much La or Zr, and only 0.4 to 0.6 of the four highest measured constants, those of Nb₂O₅, SrTa₂O₆, LaLuO₃ and a bismuth borate.", "electronic_dielectric_constant": 4.36, "static_dielectric_constant": 19.7, "mean_born_charges_e": {"Hf": 5.06, "In": 3.29, "O": -2.26, "Zn": 2.13}}, "notes_on_the_results": {"remarks": ["2 of the 6 melts showed Bragg peaks at first, and ended amorphous only when cooled again, faster."]}, "run_times": ["r²SCAN+rVV10 relaxation, perturbation theory with a field and Allen–Feldman sums in our DFT code (103 atoms): 869 s on 16 vCPUs (AMD EPYC)."]}